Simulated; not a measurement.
{"material": "amorphous SiO₂/largely crystalline HfO₂ with an oxide layer of 50% Ga and 50% Sc, at 3.6×10¹⁴ cations/cm²", "family": "thinner and thicker dipole layers between amorphous silica and largely crystalline hafnia", "design": {"dopant": "Sc", "codopant": "Ga", "share": 50, "cations": 4}, "added_cations_1e14_per_cm2": {"Ga": 1.81, "Sc": 1.81}, "method": "Learned potentials made this structure. NEP89 quenched the two films, and PET-MAD relaxed them, and then, with every mass set to 25 u, melted the middle of the stack at 5000 K, held it at 3200 K for 4.5 ps, cooled it to 1400 K in 9 ps and then to 100 K, and relaxed it. r²SCAN at 500 eV (PAW, Γ point, dipole correction) then relaxed it for up to 12 steps, towards 0.12 eV/Å. Atoms tagged 0 stayed where the potentials put them, and those tagged 2 moved as one body. The undoped stacks' and crystalline oxides' values were calculated beforehand in the DFT code, with the same PAW files. A threshold shift is the vacuum step of a blank, which is the same stack with a layer of HfO₂, less this stack's. The blank's layer has as many cations as this one. What HSE06 adds to the blank is taken from a blank with eight. No cell was tested for whether bonds still join the silica to the hafnia.", "check_against_measurements": "At this dose the method failed its check. With La, Al and Y, mean shifts from the blank were 0.165 V off, where predicting no shift gives 0.166, though the three came out in the measured order. From the stack with no layer, which wasn't the check's zero, they were 0.05 V off. The measured values were interpolated or scaled from other doses, and the other elements and quantities are unchecked at this one. No measured shift was compared for Ga. Measured with Sc alone, in other stacks: −0.05 V for a whole film of its oxide, with fixed charge taken out (Adachi et al., ECS Transactions 11(4), 157, 2007).", "limits": "There is no silicon channel, gate metal or fixed charge, and the layer was put at the interface by hand. The potentials have no explicit long-range electrostatics. PET-MAD's energies favour large dipoles more than r²SCAN's do, so it probably exaggerates differences between layers. The slab's free faces can set its gap. The melt's height is fixed by an assumed volume for each oxide, which the added thickness mostly repeats.", "note": "This is one small glass. Its step scatters from glass to glass by 0.6 to 1.2 V, depending on the layer, so only the mean of many is a prediction. A state's shares are as the DFT code divides it among the atoms, and another division would give other shares.", "zero_of_the_shifts": "The blank only adds HfO₂ to HfO₂, which should shift nothing, yet its vacuum step lies 0.21 ± 0.05 V from that of the stack with no layer, for an unknown cause. So the zero of these shifts is unsure by about that much, and those from the blank were mostly more negative than the measured ones. This layer's mean shift is negative from the blank and positive from the stack with no layer, so the calculation doesn't show which way it moves a threshold.", "threshold_shift_of_all_cells_V": {"mean": -0.055, "standard_error": 0.077, "cells": 127, "mean_from_the_stack_with_no_layer": 0.153}, "r2SCAN": {"vacuum_step_hafnia_less_silica_eV": -1.769, "slab_gap_eV": 3.89, "highest_filled_state_shares": {"O": 0.95, "Si": 0.0, "Hf": 0.05, "Ga": 0.0, "Sc": 0.0}, "lowest_empty_state_shares": {"O": 0.46, "Si": 0.0, "Hf": 0.48, "Ga": 0.02, "Sc": 0.04}, "threshold_shift_V": -0.049, "largest_force_left_eV_per_angstrom": 0.108, "dopants": {"Ga": {"effective_coordination_number": 4.84, "oxygen_bond_angstrom": 1.93, "share_of_its_oxygens_on_Si": 0.4, "share_of_its_oxygens_on_Hf": 0.8}, "Sc": {"effective_coordination_number": 4.27, "oxygen_bond_angstrom": 2.048, "share_of_its_oxygens_on_Si": 0.25, "share_of_its_oxygens_on_Hf": 1.0}}, "Si_O_Si_bridges": 41, "oxygens_on_one_Si": 14, "O_O_bonds": 0}, "structure_from_the_learned_potentials": {"cell_angstrom": [10.5, 10.5, 28.0], "elements": "O O O Si O O Si Si O O O O O O Si O O Si Si O O O Si O O Si Si Si Si O O O Si Si O O O O O O O O O Si O Si O O O O O O Si Si Si O Si O Si O Si O O Si O Si Si O O O O O O O Hf Hf O O O Hf O O O Hf O Hf Hf O O O O Hf O Hf O O Hf O Hf O Hf O O Hf O Hf O O O O O O Hf O O O O Hf Hf Hf O O O O O Hf O Hf O O O Hf Hf Hf O O Hf O Hf O O O O O Ga O Sc Ga O O O O O Sc", "tags": "0101010001001100011110011111000000101000011100110011001110000000111100112121111221111222211111112111122221221222211122112221111212112112212211211111111111", "positions_angstrom": [[1.491, 1.993, 8.97], [3.384, 2.554, 10.76], [9.067, 2.102, 5.465], [5.616, 9.092, 13.848], [9.126, 8.83, 7.622], [1.368, 6.306, 12.213], [10.117, 4.784, 8.346], [3.852, 3.66, 6.633], [1.049, 8.034, 7.689], [5.074, 8.574, 10.317], [8.272, 7.332, 5.622], [5.706, 0.946, 8.191], [7.201, 2.012, 10.06], [0.222, 10.183, 9.086], [5.2, 6.271, 7.248], [8.322, 10.027, 5.427], [3.523, 3.583, 8.194], [0.716, 0.944, 9.959], [0.068, 5.451, 12.697], [3.74, 5.468, 12.115], [7.573, 7.655, 10.799], [2.605, 4.09, 5.721], [10.39, 8.672, 8.625], [8.364, 8.16, 17.541], [0.291, 3.925, 12.22], [6.929, 2.751, 11.499], [6.557, 8.917, 10.869], [9.757, 3.374, 11.082], [1.323, 4.971, 6.096], [8.034, 4.657, 5.818], [4.728, 7.453, 6.242], [4.507, 6.543, 8.695], [7.152, 0.854, 8.943], [3.943, 8.838, 6.538], [2.768, 7.352, 10.33], [4.949, 4.838, 6.544], [9.923, 4.499, 9.902], [9.481, 3.463, 7.642], [6.614, 1.457, 5.746], [8.233, 0.871, 7.724], [0.058, 4.29, 5.356], [7.212, 10.007, 9.859], [1.576, 1.014, 14.14], [3.963, 7.902, 9.366], [1.112, 4.947, 7.724], [1.286, 8.006, 6.076], [10.014, 1.869, 10.576], [1.417, 0.304, 11.258], [4.82, 10.1, 6.111], [6.773, 6.34, 7.509], [8.364, 3.406, 11.851], [10.074, 7.646, 9.834], [9.26, 3.594, 6.025], [5.319, 1.043, 6.601], [2.623, 3.183, 9.482], [6.597, 2.408, 16.058], [0.109, 1.389, 14.827], [9.29, 6.03, 7.707], [9.034, 8.709, 5.998], [0.013, 8.662, 5.348], [8.076, 6.075, 6.625], [2.578, 8.879, 5.688], [1.52, 6.485, 5.599], [8.101, 0.973, 6.101], [6.427, 9.298, 12.452], [2.519, 5.945, 11.105], [9.142, 7.568, 11.177], [9.659, 8.787, 12.082], [3.565, 8.89, 8.117], [4.25, 2.17, 6.205], [5.905, 3.956, 11.256], [6.391, 1.902, 12.8], [6.946, 5.48, 21.945], [9.562, 2.886, 17.532], [4.234, 5.717, 22.045], [6.489, 9.059, 17.224], [1.821, 8.764, 13.737], [0.504, 6.048, 16.939], [8.47, 5.39, 17.053], [4.351, 1.814, 22.085], [8.258, 0.365, 22.087], [6.023, 5.433, 15.135], [6.826, 3.789, 18.56], [0.53, 9.964, 12.799], [9.701, 0.318, 14.036], [7.016, 7.407, 21.259], [1.452, 3.673, 20.476], [5.313, 7.43, 22.478], [0.032, 3.597, 22.065], [4.359, 4.644, 17.225], [8.214, 0.106, 17.002], [7.736, 1.94, 17.728], [0.352, 0.84, 16.402], [9.863, 9.469, 16.826], [4.252, 9.422, 17.288], [6.449, 9.134, 15.26], [9.609, 9.187, 21.88], [2.455, 6.759, 18.8], [2.518, 8.657, 18.165], [9.306, 6.181, 12.011], [9.416, 6.683, 18.286], [8.075, 8.165, 22.652], [8.361, 6.29, 20.114], [9.224, 5.216, 21.639], [5.742, 2.063, 20.652], [2.486, 5.078, 17.332], [2.765, 2.223, 21.003], [4.945, 5.504, 20.23], [0.336, 8.406, 18.301], [2.38, 5.129, 21.482], [3.029, 0.106, 22.244], [8.534, 9.12, 20.17], [6.436, 3.985, 20.497], [1.891, 8.859, 16.262], [3.253, 9.484, 19.904], [2.121, 3.554, 18.648], [10.308, 6.876, 22.125], [4.224, 9.044, 21.715], [5.383, 1.964, 14.553], [10.017, 4.339, 16.041], [4.682, 3.764, 22.56], [5.542, 0.124, 22.205], [8.069, 3.404, 21.543], [4.365, 3.554, 13.798], [9.94, 8.269, 15.318], [6.237, 5.294, 17.089], [2.126, 0.646, 18.404], [9.436, 1.909, 21.422], [2.81, 6.081, 15.395], [0.257, 0.459, 22.032], [3.892, 1.373, 15.989], [4.393, 5.785, 14.17], [6.878, 0.224, 20.579], [1.137, 7.357, 15.011], [0.391, 1.914, 19.872], [2.928, 7.457, 21.941], [1.738, 0.327, 20.511], [6.125, 0.46, 18.411], [1.344, 6.934, 20.733], [5.849, 8.878, 20.312], [8.25, 1.521, 19.713], [0.146, 5.353, 19.938], [0.886, 8.903, 20.848], [4.639, 10.433, 14.007], [4.274, 3.631, 11.902], [1.358, 3.601, 16.402], [2.895, 10.299, 15.057], [0.893, 2.164, 17.772], [9.924, 2.828, 14.754], [2.186, 4.683, 10.135], [5.991, 7.15, 17.602], [0.042, 5.615, 14.321], [4.759, 7.706, 13.809], [4.186, 0.849, 17.834]]}, "structure_after_r2SCAN": {"cell_angstrom": [10.5, 10.5, 28.0], "elements": "O O O Si O O Si Si O O O O O O Si O O Si Si O O O Si O O Si Si Si Si O O O Si Si O O O O O O O O O Si O Si O O O O O O Si Si Si O Si O Si O Si O O Si O Si Si O O O O O O O Hf Hf O O O Hf O O O Hf O Hf Hf O O O O Hf O Hf O O Hf O Hf O Hf O O Hf O Hf O O O O O O Hf O O O O Hf Hf Hf O O O O O Hf O Hf O O O Hf Hf Hf O O Hf O Hf O O O O O Ga O Sc Ga O O O O O Sc", "tags": "0101010001001100011110011111000000101000011100110011001110000000111100112121111221111222211111112111122221221222211122112221111212112112212211211111111111", "positions_angstrom": [[1.491, 1.993, 8.97], [3.405, 2.581, 10.745], [9.067, 2.102, 5.465], [5.681, 9.182, 13.728], [9.126, 8.83, 7.622], [1.433, 6.33, 12.201], [10.117, 4.784, 8.346], [3.852, 3.66, 6.633], [1.049, 8.034, 7.689], [5.094, 8.575, 10.291], [8.272, 7.332, 5.622], [5.706, 0.946, 8.191], [7.278, 2.061, 9.982], [0.194, 10.196, 9.054], [5.2, 6.271, 7.248], [8.322, 10.027, 5.427], [3.523, 3.583, 8.194], [0.716, 0.936, 9.931], [0.11, 5.467, 12.619], [3.845, 5.564, 11.986], [7.578, 7.629, 10.73], [2.605, 4.09, 5.721], [10.39, 8.672, 8.625], [8.492, 8.359, 17.196], [0.334, 3.937, 12.173], [6.961, 2.82, 11.385], [6.587, 8.908, 10.805], [9.778, 3.374, 11.066], [1.323, 4.971, 6.096], [8.034, 4.657, 5.818], [4.728, 7.453, 6.242], [4.507, 6.543, 8.695], [7.152, 0.854, 8.943], [3.943, 8.838, 6.538], [2.748, 7.401, 10.286], [4.949, 4.838, 6.544], [9.936, 4.493, 9.895], [9.481, 3.463, 7.642], [6.614, 1.457, 5.746], [8.233, 0.871, 7.724], [0.058, 4.29, 5.356], [7.246, 10.01, 9.829], [1.558, 1.16, 13.889], [3.973, 7.913, 9.351], [1.112, 4.947, 7.724], [1.286, 8.006, 6.076], [10.035, 1.849, 10.616], [1.443, 0.268, 11.192], [4.82, 10.1, 6.111], [6.773, 6.34, 7.509], [8.385, 3.444, 11.829], [10.104, 7.643, 9.83], [9.26, 3.594, 6.025], [5.319, 1.043, 6.601], [2.619, 3.191, 9.473], [6.648, 2.53, 15.87], [0.203, 1.544, 14.738], [9.29, 6.03, 7.707], [9.034, 8.709, 5.998], [0.013, 8.662, 5.348], [8.076, 6.075, 6.625], [2.578, 8.879, 5.688], [1.52, 6.485, 5.599], [8.101, 0.973, 6.101], [6.526, 9.348, 12.361], [2.56, 5.987, 11.05], [9.138, 7.595, 11.142], [9.598, 8.865, 12.012], [3.565, 8.89, 8.117], [4.25, 2.17, 6.205], [5.961, 4.032, 11.086], [6.386, 1.944, 12.627], [7.162, 5.684, 21.681], [9.68, 3.042, 17.349], [4.45, 5.921, 21.78], [6.584, 9.268, 17.065], [1.916, 8.906, 13.425], [0.659, 6.214, 16.746], [8.624, 5.609, 16.881], [4.567, 2.018, 21.82], [8.474, 0.569, 21.822], [6.268, 5.628, 14.921], [6.971, 3.984, 18.288], [0.486, 10.028, 12.733], [9.769, 0.292, 14.26], [7.232, 7.611, 20.994], [1.668, 3.877, 20.211], [5.529, 7.634, 22.213], [0.248, 3.801, 21.8], [4.521, 4.907, 16.908], [8.266, 0.31, 16.742], [7.858, 2.131, 17.509], [0.568, 1.001, 16.281], [9.854, 9.682, 16.321], [4.396, 9.686, 17.052], [6.551, 9.285, 15.101], [9.825, 9.391, 21.616], [2.569, 7.024, 18.527], [2.596, 8.927, 17.878], [9.351, 6.214, 11.964], [9.606, 6.968, 18.004], [8.291, 8.369, 22.387], [8.578, 6.494, 19.849], [9.441, 5.421, 21.374], [5.958, 2.268, 20.387], [2.631, 5.285, 17.101], [2.981, 2.427, 20.738], [5.161, 5.708, 19.966], [0.473, 8.766, 17.855], [2.596, 5.333, 21.217], [3.245, 0.31, 21.98], [8.75, 9.324, 19.905], [6.652, 4.189, 20.232], [2.223, 8.854, 15.902], [3.452, 9.673, 19.65], [2.409, 3.745, 18.412], [10.524, 7.081, 21.86], [4.44, 9.248, 21.45], [5.447, 2.063, 14.398], [10.127, 4.5, 15.9], [4.898, 3.968, 22.295], [5.758, 0.328, 21.94], [8.286, 3.608, 21.279], [4.493, 3.689, 13.666], [10.129, 8.284, 14.976], [6.411, 5.534, 16.879], [2.335, 0.83, 18.168], [9.652, 2.113, 21.157], [2.906, 6.107, 15.131], [0.473, 0.663, 21.767], [3.91, 1.553, 15.733], [4.568, 5.855, 14.034], [7.094, 0.428, 20.314], [1.334, 7.432, 14.688], [0.599, 2.125, 19.586], [3.144, 7.661, 21.676], [1.954, 0.531, 20.247], [6.264, 0.686, 18.219], [1.56, 7.138, 20.468], [6.065, 9.082, 20.047], [8.454, 1.723, 19.459], [0.365, 5.547, 19.685], [1.102, 9.107, 20.583], [4.715, 10.527, 13.831], [4.347, 3.719, 11.776], [1.474, 3.757, 16.233], [2.964, 10.445, 14.806], [1.055, 2.346, 17.58], [9.958, 2.936, 14.628], [2.192, 4.707, 10.119], [6.117, 7.367, 17.434], [0.105, 5.663, 14.218], [4.806, 7.816, 13.709], [4.336, 1.091, 17.589]]}, "run_times": ["melt and quench of 2 cells with the learned potential PET-MAD, 64 runs (154 atoms): 1,962 to 5,348 s each on 4 vCPUs (AMD EPYC, Intel Xeon).", "r²SCAN relaxation, 128 runs (154 atoms): 89 to 797 s each on 16 vCPUs (AMD EPYC, Intel Xeon).", "HSE06 single point, 4 runs (154 atoms): 390 to 873 s each on 16 vCPUs (AMD EPYC, Intel Xeon)."]}